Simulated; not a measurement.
{"formula": "SbPO2Cl6", "space_group": "P2_1/c", "property": "orbital make-up of the electronic states", "method": {"name": "r²SCAN+rVV10, with Löwdin's projections of the states", "program": "our DFT code", "known_error": "In our tests on 61 crystals, our DFT code and VASP agreed within 0.05 eV on a centre and 1 point on a share nine times in ten, but another choice of orbitals often changes a share by 10 to 60% of itself, and typically moves a centre by 0.1 eV, or by 0.3 for an early metal's d and 0.7 for a metal's p."}, "notes": ["Our DFT code projects the states on free atoms' orbitals, made orthogonal by Löwdin's method, and our own script averages over energy, so counts and shares are approximate.", "A shell's centre is the mean energy of the middle 80% of its filled states, over all its element's atoms, and its marks are the means around their 10% and 90% points. Its count includes its share of the bonds, so a formally empty shell has one too.", "What a shell has below the lowest energy that is counted, as in the 2s bands of N, O and F, is left out, so its count can be short.", "Energies are from the valence-band top, and states are counted down to −12 eV, or −17 for Sb 5s. A shell may have gaps between its marks, so its centre is a mean and needn't be a level. Weight in a distant band can pull a mark far out, and the centre too.", "The shares of the highest filled and the lowest empty state are means over any states that are degenerate with them. Those within 0.3 eV can differ, since a flatter band nearby can outweigh that state.", "The rest of the states lies in shells that aren't named, such as most elements' outer s, or in no orbital, as between the atoms.", "These states are calculated without spin–orbit coupling, which would split Sb 5p.", "The remaining notes are on the crystal's structure and ground state.", "In a crystal of molecules, the gap in r²SCAN+rVV10 was typically 35 to 45% narrower than by G₀W₀ in our tests."], "structure": {"cell": {"a": 8.545, "b": 11.162, "c": 10.818, "beta": 108.53}, "sites": [["Sb", "4e", 0.1941, 0.0399, 0.2338], ["P", "4e", 0.1972, 0.5978, 0.4558], ["O", "4e", 0.0184, 0.6242, 0.3815], ["O", "4e", 0.228, 0.4981, 0.5555], ["Cl", "4e", 0.0406, 0.6374, 0.7105], ["Cl", "4e", 0.1351, 0.0936, 0.4233], ["Cl", "4e", 0.2955, 0.7498, 0.5372], ["Cl", "4e", 0.3183, 0.2217, 0.2169], ["Cl", "4e", 0.3192, 0.5533, 0.3349], ["Cl", "4e", 0.4463, 0.5554, 0.8375]], "relaxed_in": "r²SCAN+rVV10", "starting_structure": "a calculated one from the Materials Project"}, "values": {"filled_shells": {"Sb 5s": {"electrons_per_atom": 1.1, "centre_eV": -10.16, "lower_mark_eV": -14.9, "upper_mark_eV": -5.8}, "Sb 5p": {"electrons_per_atom": 1.3, "centre_eV": -4.4, "lower_mark_eV": -7.5, "upper_mark_eV": -2.3}, "P 3p": {"electrons_per_atom": 1.3, "centre_eV": -5.61, "lower_mark_eV": -7.0, "upper_mark_eV": -3.4}, "O 2p": {"electrons_per_atom": 5.0, "centre_eV": -3.61, "lower_mark_eV": -7.9, "upper_mark_eV": -1.2}, "Cl 3p": {"electrons_per_atom": 5.3, "centre_eV": -1.56, "lower_mark_eV": -4.4, "upper_mark_eV": -0.3}}, "shares_within_0.3_eV_of_the_valence_band_top_percent": {"Cl 3p": 97, "O 2p": 2, "the rest": 1}, "shares_within_0.3_eV_of_the_conduction_band_bottom_percent": {"Cl 3p": 51, "Sb 5s": 35, "O 2p": 4, "P 3p": 2, "the rest": 7}, "shares_of_the_highest_filled_state_percent": {"Cl 3p": 98, "O 2p": 1, "the rest": 1}, "shares_of_the_lowest_empty_state_percent": {"Cl 3p": 49, "Sb 5s": 37, "O 2p": 4, "the rest": 9}}, "ground_state": {"method": "r²SCAN+rVV10", "program": "our DFT code", "energy_above_hull_meV_per_atom": 0, "magnetic_order": "none"}, "run_times": {"this_property": ["Our DFT code, r²SCAN+rVV10 single point with density of states (40 atoms, 3×3×3 k-mesh, 210-point k-mesh for the density of states): 5.7 min on 16 vCPUs (Intel Xeon)."]}}